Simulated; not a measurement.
{"formula": "ScFe4B", "space_group": "P6/mmm", "property": "optical response and colour of a metal", "method": {"name": "r²SCAN", "program": "dft", "known_error": "In our tests on 21 metals, its reflectance near 633 nm missed the measured one by 4 percentage points in the median, but by 19 to 28 in copper, TiN and AuAl₂, and in an earlier test by 38 in VN."}, "notes": ["The spectrum is that of independent particles, without local fields or spin–orbit coupling. The free electrons' damping isn't calculated, but taken as 0.1 eV. The transitions between bands are smeared by 0.1 eV, and their lifetimes, which would smooth peaks and dips, are left out.", "A reflectance is a flat surface's at normal incidence, and the colour is that of its mirror reflection in daylight. They and ε are means over polarisations. The film is free-standing and has that mean ε, and the sunlight is AM1.5G. The sphere is far smaller than the wavelength, and a value for a range is a mean over photon energy.", "These are the figures of the magnetic order that is given, and can change much with that order. The plasma energy and colour can be far off if the moments are false.", "The lowest plasmon is taken as the first energy at which ε₁ rises through zero with an ε₂ under 2, or under 5 if that zero is sharp. The strongest peak of energy loss can lie far higher. Over 8 eV ε₁ often grazes zero, so the plasmon can be many eV wide, and another zero could have counted. Its energy hasn't been tested against measurement.", "The remaining notes are on the crystal's structure and ground state.", "r²SCAN puts the magnetic metals Cr, Fe and Co too low in energy beside many of their compounds, so one that has been made can seem unstable, most of all where that element is among its competing phases.", "r²SCAN can give a metal moments that are too large, or that the real one lacks, and can choose the wrong order."], "values": {"unscreened_plasma_energy_of_free_electrons_eV": 3.62, "least_unscreened_plasma_energy_over_polarisations_eV": 2.82, "polarisation_of_plasmon_and_onset": "along c", "lowest_plasmon_eV": 16.33, "interband_onset_eV": null, "reflectance_percent": {"450 nm": 54, "550 nm": 58, "633 nm": 58, "650 nm": 59}, "permittivity_at_633_nm": {"ε1": -2.2, "ε2": 24}, "interband_ε2": {"0.5 eV": 56, "0.75 eV": 44, "1 eV": 42, "1.25 eV": 37, "1.5 eV": 29, "2 eV": 24, "3 eV": 15, "5 eV": 7.9}, "plasmonic_quality_−ε1/ε2_at_633_nm": 0.09, "colour_CIELAB": {"L*": 80, "a*": 1, "b*": 4, "C*": 4}, "sunlight_absorbed_by_an_opaque_piece_percent": 40, "daylight_through_a_10_nm_film_percent": 22, "width_of_hyperbolic_range_eV": 0.0, "absorption_of_a_small_sphere_in_water_um2_per_um3": {"400 to 700 nm": 15, "700 to 1350 nm": 4.4}, "mean_interband_ε2_from_800_to_2500_nm": 40}, "structure": {"cell": {"a": 4.95, "c": 6.983}, "sites": [["Sc", "1a", 0, 0, 0], ["Sc", "1b", 0, 0, 0.5], ["Fe", "2c", "1/3", "2/3", 0], ["Fe", "6i", 0.5, 0, 0.2854], ["B", "2d", "1/3", "2/3", 0.5]], "relaxed_in": "r²SCAN", "starting_structure": "a calculated one from the Alexandria database"}, "ground_state": {"method": "r²SCAN", "program": "dft", "energy_above_hull_meV_per_atom": 87, "magnetic_order": "ferromagnetic"}, "notes_on_the_results": {"notes": ["The free electrons' plasma energy is 3.62 eV (2.8 across c and 4.8 along c). The plasmon is given for light polarised along c, where the crystal conducts best. That polarisation's ε₁ first rises through zero at 3.12 eV, but with an ε₂ of 12 that is too damped to count as a plasmon. The lowest zero that is sharp, or has little loss, is the plasmon at 16.33 eV.", "For light polarised along c, the ε₂ of the transitions between bands is already over 1 at 0.3 eV, the lowest energy that is looked at, so no onset is given. A clear window, in which it stays under 1 just above the plasmon, is looked for only where the plasmon lies under 5 eV.", "The absorption of a small sphere of it in water has no strong, clear peak between 0.5 and 5 eV, but rises to 65 μm² per μm³ by 5 eV. The sphere's plasmon needs ε₁ near −3.5 and a small ε₂.", "From 0.48 eV to 1.19 eV, ε₁ is negative for one polarisation and positive for another, and that is the widest of several such stretches. But to count as hyperbolic it has to be larger in size than ε₂ in both, and no such range is 0.05 eV wide. Within that stretch it comes nearest at 0.80 eV, where ε is 13 + 48i across c and −25 + 44i along c."]}, "run_times": {"this_property": ["r²SCAN single point with independent-particle optics (12 atoms, 700 k-points, 186 bands, k·p interpolation between the k-points, spin-polarised): 68 s on 16 vCPUs (AMD EPYC)."]}}